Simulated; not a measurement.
{"formula": "YCuSn", "space_group": "P6_3mc", "property": "orbital make-up of the electronic states", "method": {"name": "r²SCAN, with Löwdin's projections of the states", "program": "our DFT code", "known_error": "In our tests on 61 crystals, our DFT code and VASP agreed within 0.05 eV on a centre and 1 point on a share nine times in ten, but another choice of orbitals often changes a share by 10 to 60% of itself, and typically moves a centre by 0.1 eV, or by 0.3 for an early metal's d and 0.7 for a metal's p."}, "notes": ["Our DFT code projects the states on free atoms' orbitals, made orthogonal by Löwdin's method, and our own script averages over energy, so counts and shares are approximate.", "A shell's centre is the mean energy of the middle 80% of its filled states, over all its element's atoms, and its marks are the means around their 10% and 90% points. Its count includes its share of the bonds, so a formally empty shell has one too.", "Energies are from the Fermi level, and states are counted down to −12 eV, or −17 for Y 4d, Sn 5s and Sn 5p. A shell may have gaps between its marks, so its centre is a mean and needn't be a level. Weight in a distant band can pull a mark far out, and the centre too.", "Densities of states are of both spins, and are converged to about 5%, except beside narrow peaks and in dips. Those at the Fermi level are averaged over about 0.1 eV, so beside a steep edge they take in its tail.", "The rest of the states lies in shells that aren't named, such as most elements' outer s, or in no orbital, as between the atoms. Most metals' empty p shells aren't projected on, so their neighbours' counts and shares take in part of that weight.", "The d shell of Y is wide enough to take in part of the neighbours' states, so its weight in the filled states and at the Fermi level can be too high.", "These states are calculated without spin–orbit coupling, which would split Sn 5p."], "caution": "The crystal's structure or ground state is in some doubt; see the notes after the results.", "values": {"filled_shells": {"Y 4d": {"electrons_per_atom": 2.2, "centre_eV": -2.63, "lower_mark_eV": -6.7, "upper_mark_eV": -0.8}, "Cu 3d": {"electrons_per_atom": 9.7, "centre_eV": -3.45, "lower_mark_eV": -4.0, "upper_mark_eV": -2.7}, "Sn 5s": {"electrons_per_atom": 1.4, "centre_eV": -8.06, "lower_mark_eV": -9.0, "upper_mark_eV": -4.6}, "Sn 5p": {"electrons_per_atom": 3.3, "centre_eV": -2.72, "lower_mark_eV": -4.9, "upper_mark_eV": -1.1}}, "states_at_the_fermi_level_per_eV_per_atom": 0.12, "mean_states_per_eV_per_atom_in_ranges_from_the_fermi_level": {"−1.5 to 0 eV": 0.42, "−0.3 to 0 eV": 0.069, "0 to 0.3 eV": 0.22, "0 to 1.5 eV": 0.43}, "shares_at_the_fermi_level_percent": {"Y 4d": 61, "Sn 5p": 19, "Cu 3d": 10, "Sn 5s": 1, "the rest": 9}, "states_at_the_fermi_level_per_eV_per_atom_of_its_element": {"Y 4d": 0.22, "Cu 3d": 0.036, "Sn 5s": 0.002, "Sn 5p": 0.068}}, "structure": {"cell": {"a": 4.512, "c": 7.319}, "sites": [["Y", "2a", 0, 0, 0], ["Cu", "2b", "1/3", "2/3", 0.1771], ["Sn", "2b", "1/3", "2/3", 0.7697]], "relaxed_in": "r²SCAN", "starting_structure": "a calculated one from the Materials Project"}, "ground_state": {"method": "r²SCAN", "program": "our DFT code", "energy_above_hull_meV_per_atom": 8, "magnetic_order": "none"}, "notes_on_the_results": {"notes": ["Within 1.5 eV of the Fermi level the density of states, per eV and atom and averaged over about 0.1 eV, is highest (1.09) at −1.45 eV. It stays above half of that from −2.28 to −1.02 eV, which reaches beyond those 1.5 eV. Within 1.5 eV of the Fermi level it is lowest (0.061) at −0.20 eV.", "The remaining notes are on the crystal's structure and ground state.", "The crystal lies 8 meV per atom above another structure of this formula, one from our own calculations in space group F-43m."]}, "run_times": {"this_property": ["Our DFT code, r²SCAN single point with density of states (6 atoms, 405 k-points, 2,601-point k-mesh for the density of states): 42 s on 4 vCPUs (AMD EPYC)."]}}